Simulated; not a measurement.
{"formula": "Hf2V4Ga3C3", "space_group": "C2/c", "property": "plasma frequency and Fermi velocity", "method": {"name": "r²SCAN", "program": "The DFT code and BoltzTraP2 26.3.1", "known_error": "In our tests on 28 metals, its plasma frequencies missed the measured ones by 13% in the median and were mostly too high, most of all in the magnets Fe and FeSn, at 1.7 and 2.6 times the measured."}, "notes": ["BoltzTraP2 interpolated the bands from 4104 irreducible k-points. The sums over the Fermi surface are at 300 K, without spin–orbit coupling. The plasma frequency is Drude's, unscreened. All electrons are taken to have one mean free path λ, which isn't calculated. Correlations that make electrons heavier are left out."], "structure": {"cell": {"a": 9.058, "b": 5.219, "c": 13.374, "beta": 103.22}, "sites": [["Hf", "8f", 0.0425, 0.0803, 0.8893], ["V", "8f", 0.1101, 0.4083, 0.0785], ["V", "8f", 0.2274, 0.4211, 0.4215], ["Ga", "4e", 0, 0.4573, 0.25], ["Ga", "8f", 0.2305, 0.1454, 0.252], ["C", "4c", 0.25, 0.25, 0], ["C", "8f", 0.0852, 0.2554, 0.5]], "relaxed_in": "r²SCAN", "starting_structure": "a calculated one from the Open Quantum Materials Database"}, "values": {"plasma_frequency_eV": 2.12, "rms_fermi_velocity_1e5_m_per_s": 2.2, "resistivity_times_mean_free_path_1e-16_ohm_m2": 27.1, "lowest_plasma_frequency_eV": 1.5, "highest_plasma_frequency_eV": 2.48, "resistivity_times_mean_free_path_along_best_axis_1e-16_ohm_m2": 21.3, "resistivity_times_mean_free_path_along_worst_axis_1e-16_ohm_m2": 44.5}, "ground_state": {"method": "r²SCAN", "program": "dft", "energy_above_hull_meV_per_atom": 0, "magnetic_order": "none"}, "notes_on_the_results": {"notes": ["The plasma frequency is 2.48 eV at 6° from a, 2.25 along b and 1.50 at 6° from the normal to the ab plane, with a root mean square of 2.12. On their own k-mesh, these sums have 0.46 states per eV and atom at the Fermi level.", "The resistivity times λ is 21.3 × 10⁻¹⁶ Ω m² at 8° from a, 24.4 along b and 44.5 at 8° from the normal to the ab plane, with a harmonic mean of 27.1."]}, "run_times": {"this_property": ["r²SCAN single point with band energies, 14 runs (24 atoms, 192 k-points): from 36 s (bands at 70 k-points) to 2.8 min (bands at 821 k-points) on 16 vCPUs, summing to 24 min.", "BoltzTraP2, band interpolation and Boltzmann transport, 4 runs (24 atoms, 12 bands): from 2 s (70 irreducible k-points) to 13 s (1,469 irreducible k-points) on 4 vCPUs (AMD EPYC), summing to 21 s.", "BoltzTraP2, band interpolation and Boltzmann transport (24 atoms, 12 bands, 4,104 irreducible k-points): 50 s on 32 vCPUs (AMD EPYC).", "Together these used 7.0 vCPU-hours."]}}